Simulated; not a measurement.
{"formula": "KGdSe2", "space_group": "R-3m", "property": "effective masses", "method": {"name": "r²SCAN+rVV10 without spin–orbit coupling or phonons, as the bare bands' conductivity masses, averaged over each edge's carriers at 300 K", "program": "The DFT code and BoltzTraP2 26.3.1", "known_error": "We have no test on magnets, whose masses depend strongly on the functional."}, "notes": ["A carrier's mass is the harmonic mean over directions.", "The distance to the next band is the least at one k-point, among the states within 0.1 eV of the edge.", "The masses are averaged over magnetic domains.", "Spin–orbit coupling on its heavy atoms can change the masses markedly.", "The moments are held in their order, which a real crystal may have lost at 300 K. Another order, even of nearly the same energy, can halve or double a heavy mass.", "The magnetic cell is 4 times as large as the crystal's primitive cell. That folds the bands, so the next band can be the same one, brought from another wavevector.", "The remaining notes are on the crystal's structure and ground state.", "The gap in r²SCAN+rVV10 is typically 20 to 30% too narrow, by our tests.", "r²SCAN+rVV10 can choose the wrong magnetic order, or give one to a crystal that really has none."], "structure": {"cell": {"a": 4.219, "c": 22.66}, "sites": [["K", "3a", 0, 0, 0], ["Gd", "3b", 0, 0, 0.5], ["Se", "6c", 0, 0, 0.2365]], "relaxed_in": "r²SCAN+rVV10", "starting_structure": "a calculated one from the Alexandria database"}, "values": {"electron_mass_mₑ": 0.71, "electron_masses_by_direction_mₑ": {"in the ab plane": 0.68, "along c": 0.8}, "electron_density_of_states_mass_mₑ": 1.6, "effective_density_of_conduction_states_at_300_K_per_cm3": 5.1e+19, "distance_to_the_next_conduction_band_of_its_spin_eV": 0.0, "hole_mass_mₑ": 0.8, "hole_masses_by_direction_mₑ": {"in the ab plane": 0.58, "along c": 3.1}, "hole_density_of_states_mass_mₑ": 1.5, "effective_density_of_valence_states_at_300_K_per_cm3": 4.6e+19, "distance_to_the_next_valence_band_of_its_spin_eV": 0.0}, "ground_state": {"method": "r²SCAN+rVV10", "program": "dft", "energy_above_hull_meV_per_atom": 0, "magnetic_order": "antiferromagnetic"}, "notes_on_the_results": {"notes": ["Two bands of one spin meet at the conduction bottom, to within 5 meV.", "Two bands of one spin meet at the valence top, to within 5 meV."]}, "run_times": {"this_property": ["r²SCAN+rVV10 single point with band energies, 7 runs (16 atoms, 128 k-points, spin-polarised): from 18 s (bands at 1 k-point) to 96 s (bands at 256 k-points) on 16 vCPUs, summing to 5.9 min.", "BoltzTraP2, band interpolation and Boltzmann transport (16 atoms, 26 bands, 780 irreducible k-points): 33 s on 4 vCPUs (AMD EPYC).", "Together these used 96 vCPU-minutes."]}}